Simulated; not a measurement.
{"formula": "YZrPt", "space_group": "Pnma", "property": "optical response and colour of a metal", "method": {"name": "r²SCAN", "program": "dft", "known_error": "In our tests on 21 metals, its reflectance near 633 nm missed the measured one by 4 percentage points in the median, but by 19 to 28 in copper, TiN and AuAl₂, and in an earlier test by 38 in VN."}, "notes": ["The spectrum is that of independent particles, without local fields or spin–orbit coupling. The free electrons' damping isn't calculated, but taken as 0.1 eV. The transitions between bands are smeared by 0.1 eV, and their lifetimes, which would smooth peaks and dips, are left out.", "A reflectance is a flat surface's at normal incidence, and the colour is that of its mirror reflection in daylight. They and ε are means over polarisations. The film is free-standing and has that mean ε, and the sunlight is AM1.5G. The sphere is far smaller than the wavelength, and a value for a range is a mean over photon energy.", "The lowest plasmon is taken as the first energy at which ε₁ rises through zero with an ε₂ under 2, or under 5 if that zero is sharp. The strongest peak of energy loss can lie far higher. Over 8 eV ε₁ often grazes zero, so the plasmon can be many eV wide, and another zero could have counted. Its energy hasn't been tested against measurement."], "caution": "The crystal's structure or ground state is in some doubt; see the notes after the results.", "structure": {"cell": {"a": 7.165, "b": 4.693, "c": 8.17}, "sites": [["Y", "4c", 0.0163, 0.25, 0.1773], ["Zr", "4c", 0.1467, 0.25, 0.5817], ["Pt", "4c", 0.2745, 0.25, 0.908]], "relaxed_in": "r²SCAN", "starting_structure": "a guess, made by putting other elements into another crystal's structure, and relaxing or resizing it with learned potentials"}, "values": {"unscreened_plasma_energy_of_free_electrons_eV": 2.7, "least_unscreened_plasma_energy_over_polarisations_eV": 2.35, "polarisation_of_plasmon_and_onset": "along a", "lowest_plasmon_eV": 13.55, "interband_onset_eV": null, "reflectance_percent": {"450 nm": 42, "550 nm": 47, "633 nm": 50, "650 nm": 50}, "permittivity_at_633_nm": {"ε1": 2.2, "ε2": 18}, "interband_ε2": {"0.5 eV": 54, "0.75 eV": 30, "1 eV": 24, "1.25 eV": 22, "1.5 eV": 20, "2 eV": 18, "3 eV": 11, "5 eV": 13}, "colour_CIELAB": {"L*": 74, "a*": 2, "b*": 5, "C*": 6}, "sunlight_absorbed_by_an_opaque_piece_percent": 49, "daylight_through_a_10_nm_film_percent": 30, "width_of_hyperbolic_range_eV": 0.0, "absorption_of_a_small_sphere_in_water_um2_per_um3": {"400 to 700 nm": 17, "700 to 1350 nm": 6.0}, "mean_interband_ε2_from_800_to_2500_nm": 27}, "ground_state": {"method": "r²SCAN", "program": "dft", "energy_above_hull_meV_per_atom": 0, "magnetic_order": "none"}, "notes_on_the_results": {"notes": ["The free electrons' plasma energy is 2.70 eV (3.0 along a, 2.3 along b and 2.7 along c). The plasmon is given for light polarised along a, where the crystal conducts best. That polarisation's ε₁ first rises through zero at 0.61 eV, but with an ε₂ of 39 that is too damped to count as a plasmon. The lowest zero that is sharp, or has little loss, is the plasmon at 13.55 eV.", "Up to 8 eV, the mean ε₂ of the transitions between bands has a local peak of 13 at 4.9 eV. For light polarised along a, the ε₂ of the transitions between bands is already over 1 at 0.3 eV, the lowest energy that is looked at, so no onset is given. A clear window, in which it stays under 1 just above the plasmon, is looked for only where the plasmon lies under 5 eV.", "At 633 nm, depending on the polarisation, it reflects 51% along a, 46% along b and 52% along c, a contrast of 6 points.", "The absorption of a small sphere of it in water has no strong, clear peak between 0.5 and 5 eV, but rises to 39 μm² per μm³ by 5 eV. The sphere's plasmon needs ε₁ near −3.5 and a small ε₂.", "From 0.61 eV to 1.44 eV, ε₁ is negative for one polarisation and positive for another, and that is the widest of several such stretches. But to count as hyperbolic it has to be larger in size than ε₂ in both, and no such range is 0.05 eV wide. Within that stretch it comes nearest at 0.72 eV, where ε is 6.1 + 41i along a, −16 + 30i along b and −7.6 + 30i along c.", "The remaining notes are on the crystal's structure and ground state.", "Learned potentials relaxed some other structures of this formula and put them higher, and DFT didn't calculate them, so one may still be lower."]}, "run_times": {"this_property": ["r²SCAN single point with independent-particle optics (12 atoms, 224 k-points, 112-point k-mesh for the optics, 222 bands, k·p interpolation between the k-points): 2.2 min on 4 vCPUs (AMD EPYC)."]}}